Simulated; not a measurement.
{"formula": "FrLiI2", "space_group": "P4/nmm", "property": "spin–orbit splittings at the band edges", "method": {"name": "r²SCAN with spin–orbit coupling", "program": "dft", "known_error": "In our tests on 11 semiconductors with no atom heavier than tellurium, r²SCAN's split-off energies were typically 5% under the measured ones (in Carrier and Wei, arXiv:cond-mat/0403409), while its gaps are usually too narrow, and its spin splittings have had only one test against measurement (Sakano et al., arXiv:1205.3005)."}, "notes": ["The bands, and so the gap, were made self-consistent with spin–orbit coupling, with no atom moved.", "The crystal has an inversion, which with time reversal keeps every level twofold, so no band's spins are split.", "The remaining notes are on the crystal's structure and ground state.", "Nearly all the compounds of Fr from which the hull is built are copies of like elements' compounds, so a missing competing phase is likelier than usual.", "The gap of a halide in r²SCAN+rVV10 is typically 25 to 35% too narrow, by our tests."], "values": {"r²SCAN_gap_without_the_coupling_eV": 4.13, "r²SCAN_gap_with_the_coupling_eV": 4.05, "valence_top_at": "M", "conduction_bottom_at": "Γ", "valence_spin_splitting_meV": 0, "valence_spin_splitting_coefficient_α_eV_Å": 0, "conduction_spin_splitting_meV": 0, "conduction_spin_splitting_coefficient_α_eV_Å": 0}, "structure": {"origin_choice": 2, "cell": {"a": 5.6, "c": 10.589}, "sites": [["Fr", "2c", 0.25, 0.25, 0.2933], ["Li", "2c", 0.25, 0.25, 0.9135], ["I", "2a", 0.75, 0.25, 0], ["I", "2c", 0.25, 0.25, 0.6581]], "relaxed_in": "r²SCAN+rVV10", "starting_structure": "a guess, made by putting other elements into another crystal's structure, with its cell estimated from like compounds, by learned potentials and a fit to DFT's volumes"}, "ground_state": {"method": "r²SCAN+rVV10", "program": "dft", "energy_above_hull_meV_per_atom": 7, "magnetic_order": "none"}, "notes_on_the_results": {"notes": ["Without the coupling, neither edge is a threefold level that lies clear of the other bands, so no split-off energy is given."]}, "run_times": {"this_property": ["r²SCAN single point, 2 runs (8 atoms): 7 s (36 k-points) and 34 s (128 k-points) on 4 vCPUs (Intel Xeon).", "r²SCAN single point with band energies, 3 runs (8 atoms, 36 k-points): from 8 s (bands at 6 k-points) to 22 s (bands at 43 k-points) on 4 vCPUs (Intel Xeon), summing to 50 s.", "r²SCAN+SOC single point with band energies (8 atoms, 36 k-points, with a search for the band edges over many further k-points): 5.2 min on 16 vCPUs (Intel Xeon).", "Together these used 89 vCPU-minutes."]}}